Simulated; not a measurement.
{"material": "amorphous Al₇₃Zr₁₀Si₉Li₈ oxide", "family": "silicate glasses and oxynitrides", "design": {"base": "Al", "second": "Si", "second_percent": 9, "third": "Li", "third_percent": 8, "fourth": "Zr", "fourth_percent": 10, "nitrogen": 0}, "nominal_atomic_percent": {"Al": 29.03, "Li": 3.18, "O": 60.24, "Si": 3.58, "Zr": 3.98}, "method": "One cell of this glass, which learned potentials quenched from the melt and DFT then relaxed. One cell's values scatter about the glass's. Springs kept the hot anions from pairing. So fast a quench leaves more disorder than a real glass has, and the composition may really crystallise or unmix. VASP then calculated the cells in r²SCAN+rVV10 at one k-point, without spin. A cell counts as relaxed if no force is over 0.15 eV/Å. A learned potential proposes how the ions follow a strain or a field, and directions in which it slides are pinned. That can leave one cell's modulus a fifth too high. The moduli are Voigt's averages, an upper bound. Neighbours are counted within 1.32 times the cation's usual distance to its three nearest anions, and their means are over the cations. The mean bond length averages each kind of bond's median. The formation energy is from the elements' crystals and molecules, whose runs had their own cutoff and k-meshes, with no correction. The electrons' responses are plain r²SCAN's. The spectrum is of independent electrons on a finer mesh, with the empty bands raised by HSE06's shift. Tauc's line is fitted where α is 30,000 to 200,000 per cm, and no gap is given where it ends well below the cells' lowest transitions. The index is at 633 nm, from ε∞ in a finite field, with that spectrum's dispersion.", "check_against_measurements": {"summary": "Against measurements on dense films and bulk glasses of oxides and oxynitrides, this method's mean error, and its root-mean-square error in a change, were: density 1% low and 5% (45 cases); Young's modulus 18% low and 21% (29 cases); index 1% high and 3% (34 cases); dielectric constant κ 3% low and 37% (76 cases); Tauc gap 13% low and 23% (31 cases, and 1 with no value). Over amorphous materials of all sorts, they were 1% high and 2% for 50 bond lengths, and 1% high and 13% for 53 coordination numbers. No formation energy or thermal conductivity was compared.", "properties": {"density": {"bar": "met", "least_change_taken_as_resolved": "12%"}, "Young's modulus": {"bar": "missed, with an error in a change of 21% (23% among films), against a bar of 11% and 64% for predicting no change", "least_change_taken_as_resolved": "26%"}, "refractive index": {"bar": "missed, with an error in a change of 4.1% among films, against a bar of 3.5% and 19% for predicting no change", "least_change_taken_as_resolved": "7%"}, "dielectric constant κ": {"bar": "missed, with an error in a change of 37% (45% among films), against a bar of 15% and 90% for predicting no change", "least_change_taken_as_resolved": "45%"}, "Tauc gap": {"bar": "missed, with an error in a change of 23%, against a bar of 9% and 39% for predicting no change", "least_change_taken_as_resolved": "26%"}, "mean bond length": {"bar": "missed, with an error in a change of 2.7% among films, against a bar of 2% and 22% for predicting no change", "least_change_taken_as_resolved": "4%"}, "mean coordination number": {"bar": "missed, with an error in a change of 13% (15% among films), against a bar of 10% and 69% for predicting no change", "least_change_taken_as_resolved": "17%"}}}, "atoms_in_the_cell": {"Al": 29, "Li": 3, "O": 59, "Si": 3, "Zr": 4}, "density_g_per_cm3": 3.39, "youngs_modulus_gpa": 162.597, "mean_coordination": 4.667, "mean_bond_length_angstrom": 1.852, "formation_energy_ev_per_atom": -3.222, "static_dielectric_constant": 8.83, "refractive_index": 1.728, "tauc_gap_ev": 5.849, "bulk_modulus_gpa": 124.392, "shear_modulus_gpa": 63.408, "electronic_dielectric_constant": 2.934, "hse06_gap_between_levels_at_gamma_ev": 5.747, "failures": [], "structure_from_the_learned_potential": {"cubic_cell_side_angstrom": 10.244, "positions_angstrom": {"Al": [[8.513, 0.166, 3.505], [1.167, 9.512, 7.755], [9.19, 3.819, 7.258], [8.971, 3.11, 4.555], [9.189, 7.483, 3.328], [4.731, 0.943, 2.228], [3.628, 4.319, 6.261], [3.231, 7.705, 8.823], [7.722, 5.931, 5.742], [2.589, 0.39, 10.075], [0.767, 9.081, 0.99], [1.243, 2.819, 5.675], [2.455, 4.126, 1.078], [5.242, 5.3, 1.1], [0.868, 4.962, 3.157], [7.992, 8.434, 1.034], [4.649, 2.824, 0.136], [1.762, 2.748, 8.527], [4.855, 8.585, 0.788], [4.261, 9.499, 6.708], [7.539, 1.216, 0.675], [9.058, 3.566, 9.8], [8.383, 4.94, 1.969], [5.266, 6.511, 6.635], [2.888, 7.111, 2.115], [0.208, 1.897, 1.707], [6.394, 1.023, 5.082], [6.112, 3.943, 8.316], [9.436, 8.604, 6.035]], "Li": [[6.45, 3.286, 2.786], [8.793, 0.914, 6.559], [0.315, 6.22, 6.027]], "O": [[2.392, 8.547, 5.058], [0.338, 10.057, 6.217], [1.956, 0.964, 8.505], [2.151, 1.373, 5.32], [9.01, 2.201, 0.656], [1.077, 3.402, 1.874], [4.531, 0.701, 5.705], [9.627, 9.067, 4.145], [7.396, 0.705, 9.252], [5.327, 2.303, 8.684], [2.822, 3.369, 9.769], [6.847, 1.52, 6.743], [8.433, 3.469, 2.915], [3.862, 1.253, 0.655], [7.04, 6.493, 7.291], [5.429, 9.908, 8.01], [10.183, 1.017, 3.199], [2.198, 3.57, 7.003], [6.902, 9.699, 4.345], [7.842, 3.62, 8.467], [0.502, 3.749, 4.402], [5.097, 8.23, 5.851], [4.855, 7.242, 8.295], [1.16, 0.595, 0.92], [6.674, 5.198, 1.991], [7.503, 7.685, 2.672], [3.47, 6.113, 6.062], [8.216, 4.268, 5.739], [5.347, 1.808, 3.778], [2.838, 8.909, 7.547], [3.441, 9.019, 10.092], [6.426, 8.587, 0.148], [5.49, 4.466, 9.834], [0.818, 8.924, 9.474], [2.007, 6.531, 9.256], [1.99, 5.648, 1.873], [4.368, 6.883, 1.097], [9.806, 5.44, 7.558], [8.52, 7.774, 9.585], [3.592, 3.325, 4.844], [9.14, 5.089, 0.346], [5.025, 9.394, 2.327], [0.315, 7.85, 7.244], [6.208, 6.256, 4.914], [8.074, 9.174, 6.985], [3.859, 7.041, 3.612], [8.033, 10.176, 1.757], [1.938, 8.58, 2.236], [3.159, 0.894, 3.26], [8.952, 7.04, 5.172], [4.137, 3.963, 1.596], [5.179, 4.611, 7.004], [8.059, 1.541, 4.551], [9.589, 5.829, 2.906], [9.863, 2.492, 6.278], [0.106, 3.196, 8.724], [9.682, 8.165, 1.62], [1.486, 6.166, 4.43], [6.063, 1.981, 1.241]], "Si": [[6.264, 1.056, 8.163], [2.789, 6.997, 4.851], [3.741, 1.706, 4.594]], "Zr": [[5.861, 8.028, 3.882], [6.949, 8.248, 8.34], [0.027, 6.76, 8.975], [1.387, 10.061, 4.205]]}}, "structure_relaxed_by_dft": {"cubic_cell_side_angstrom": 10.247, "positions_angstrom": {"Al": [[8.515, 0.162, 3.508], [1.166, 9.516, 7.753], [9.194, 3.819, 7.259], [8.975, 3.106, 4.555], [9.191, 7.485, 3.326], [4.73, 0.943, 2.225], [3.629, 4.322, 6.262], [3.229, 7.703, 8.828], [7.728, 5.928, 5.75], [2.593, 0.385, 10.075], [0.766, 9.085, 0.991], [1.248, 2.819, 5.67], [2.455, 4.135, 1.074], [5.242, 5.301, 1.104], [0.868, 4.96, 3.153], [7.993, 8.44, 1.033], [4.65, 2.825, 0.136], [1.765, 2.748, 8.528], [4.859, 8.591, 0.787], [4.263, 9.496, 6.717], [7.543, 1.22, 0.683], [9.063, 3.567, 9.802], [8.384, 4.947, 1.972], [5.269, 6.51, 6.637], [2.891, 7.119, 2.112], [0.213, 1.897, 1.703], [6.403, 1.02, 5.083], [6.116, 3.955, 8.324], [9.437, 8.611, 6.032]], "Li": [[6.442, 3.302, 2.798], [8.808, 0.908, 6.58], [0.319, 6.223, 6.025]], "O": [[2.392, 8.551, 5.062], [0.336, 10.065, 6.216], [1.959, 0.965, 8.508], [2.157, 1.371, 5.324], [9.018, 2.202, 0.658], [1.074, 3.408, 1.864], [4.534, 0.689, 5.706], [9.627, 9.068, 4.148], [7.4, 0.713, 9.26], [5.33, 2.312, 8.688], [2.823, 3.369, 9.773], [6.845, 1.522, 6.742], [8.435, 3.479, 2.923], [3.861, 1.253, 0.654], [7.044, 6.485, 7.301], [5.428, 9.914, 8.019], [10.188, 1.014, 3.194], [2.199, 3.569, 7.002], [6.906, 9.698, 4.343], [7.845, 3.626, 8.471], [0.506, 3.739, 4.39], [5.102, 8.229, 5.857], [4.853, 7.249, 8.294], [1.162, 0.593, 0.916], [6.674, 5.2, 1.993], [7.506, 7.684, 2.67], [3.474, 6.116, 6.063], [8.219, 4.264, 5.738], [5.347, 1.802, 3.78], [2.839, 8.909, 7.553], [3.442, 9.017, 10.095], [6.429, 8.599, 0.146], [5.489, 4.471, 9.84], [0.815, 8.929, 9.473], [2.005, 6.532, 9.274], [1.998, 5.652, 1.881], [4.378, 6.89, 1.104], [9.81, 5.441, 7.551], [8.522, 7.78, 9.584], [3.595, 3.324, 4.847], [9.136, 5.092, 0.345], [5.024, 9.397, 2.329], [0.315, 7.856, 7.241], [6.209, 6.252, 4.923], [8.069, 9.172, 6.986], [3.858, 7.043, 3.613], [8.031, 10.179, 1.763], [1.937, 8.584, 2.239], [3.158, 0.894, 3.258], [8.949, 7.044, 5.17], [4.136, 3.963, 1.595], [5.177, 4.614, 7.012], [8.068, 1.537, 4.553], [9.598, 5.835, 2.9], [9.87, 2.496, 6.275], [0.107, 3.198, 8.724], [9.685, 8.173, 1.623], [1.484, 6.162, 4.431], [6.063, 1.986, 1.241]], "Si": [[6.266, 1.061, 8.168], [2.788, 6.999, 4.855], [3.745, 1.702, 4.6]], "Zr": [[5.862, 8.022, 3.886], [6.941, 8.251, 8.345], [0.023, 6.763, 8.974], [1.392, 10.068, 4.196]]}}, "run_times": ["melt and quench on the learned potential PET-MAD-S 1.6 (with VASP's single points, to correct its pressure), 6 runs (98 to 102 atoms): 5,940 to 7,756 s each on 4 vCPUs (AMD EPYC).", "r²SCAN+rVV10 relaxation in VASP, 6 runs (98 to 102 atoms): 211 to 524 s each on 16 vCPUs (AMD EPYC, Intel Xeon).", "r²SCAN response to a field in VASP, 4 runs (98 to 102 atoms): 979 to 1,784 s each on 16 vCPUs (AMD EPYC, Intel Xeon).", "r²SCAN+rVV10 force constants in VASP, 4 runs (98 to 102 atoms): 381 to 562 s each on 16 vCPUs (AMD EPYC, Intel Xeon).", "r²SCAN+rVV10 elastic constants in VASP, 6 runs (98 to 102 atoms): 528 to 1,093 s each on 16 vCPUs (AMD EPYC, Intel Xeon).", "HSE06 levels in VASP, 4 runs (98 to 102 atoms): 147 to 168 s each on 16 vCPUs (AMD EPYC, Intel Xeon).", "r²SCAN optical spectrum in VASP, 4 runs (98 to 102 atoms): 330 to 810 s each on 16 vCPUs (AMD EPYC, Intel Xeon)."]}